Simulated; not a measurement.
{"formula": "LaMg2NbN4", "space_group": "Pmn2_1", "property": "point defect", "of": {"defect": "Eu on La's site"}, "method": {"name": "r²SCAN supercell at one k-point, searched from several starting structures in PBEsol, corrected for its size, and set against HSE06's band edges", "program": "VASP 6.6.1, with our DFT code for the band edges and the permittivity, and pydefect 0.10.1 for the correction", "known_error": "Levels of a 4f shell weren't checked against measurement, but in r²SCAN Eu's lay 1.1 and 2.9 eV nearer the valence band, in two crystals, than an empirical model of spectra puts them; formation energies were 0.5 eV off for Schottky and Frenkel pairs, nearly all in halides, and a like calculation of neutral oxygen vacancies was 0.8 eV off."}, "notes": ["Charges from +2 to −2 were calculated, in a supercell of 64 atoms whose images lie 10.9 Å apart. There, at one mean-value k-point, away from Γ, VASP relaxed 19 defect structures with PBEsol, and then, with r²SCAN, the best at each charge that the defect held. A relaxation stops, often at its first step in the second functional, once it is predicted to gain under 4 meV more in the first or 8 meV in the second, and that gain is counted. One that runs out of steps may have up to 50 meV left. The size correction (after Kumagai and Oba) uses a static permittivity of 11.6 to 15.5 by axis.", "The remaining notes are on the crystal's structure and ground state.", "The gap in r²SCAN is typically 20 to 30% too narrow, by our tests."], "caution": "Some of these results are doubtful; see the notes after them.", "structure": {"cell": {"a": 7.4, "b": 5.938, "c": 5.465}, "sites": [["La", "2a", 0, 0.1776, 0], ["Mg", "4b", 0.2493, 0.3316, 0.4846], ["Nb", "2a", 0, 0.8056, 0.4797], ["N", "2a", 0, 0.1352, 0.5322], ["N", "2a", 0, 0.786, 0.1245], ["N", "4b", 0.2162, 0.6608, 0.6055]], "relaxed_in": "r²SCAN", "starting_structure": "a calculated one from the Alexandria database"}, "values": {"host_band_gap_eV": 3.5, "stable_charges": [0, -1], "transition_levels": [{"charges": "0/-1", "above_valence_band_eV": 2.07, "below_conduction_band_eV": 1.44}], "formation_energy_with_fermi_level_at_valence_band_top_eV": {"0": 0.44, "-1": 2.51}, "formation_energy_with_fermi_level_in_mid_gap_eV": 0.44, "growth_for_these_energies": {"favours_the_defect": "most", "chemical_potentials_from_elements_at_0_K_eV": {"Eu": -1.31, "La": -2.03}, "in_equilibrium_with": ["the phases into which the crystal would decompose, in its place", "N₂ gas at 1000 K and 1 bar", "solid LaN from our own calculations", "solid Mg₂NbN₃ from the Materials Project", "solid Mg₃N₂ from the Materials Project", "solid Eu₃NbN₄ (structure by analogy)"]}, "unpaired_electrons": {"0": 6, "-1": 7}, "capture_of_a_carrier": {"charge_before": -1, "captures": "hole", "zero_phonon_line_eV": 2.07, "relaxation_energy_eV": 0.37, "mean_phonon_energy_meV": 63, "huang_rhys_factor": 5.9, "classical_barrier_to_nonradiative_capture_eV": 1.96, "emission_peak_if_radiative_eV": 1.7, "emission_width_at_300_K_eV": 0.39}}, "ground_state": {"method": "r²SCAN", "program": "our DFT code", "energy_above_hull_meV_per_atom": 10, "magnetic_order": "none"}, "notes_on_the_results": {"notes": ["Aligned by the mean electrostatic potential, HSE06's valence-band top lies 0.52 eV below r²SCAN's, and its conduction-band bottom 0.13 eV above r²SCAN's, whose gap is 2.85 eV with the supercell's settings. Unless it is said below, a deep level stays put while those edges move, so its depth changes by that edge's shift.", "At a charge of 0, with six unpaired electrons and 95% of the atoms' spin on one Eu, it has 4 N at 2.32 to 2.47 Å, where La had 4 N at 2.38 to 2.57 Å. At a charge of −1, with seven unpaired electrons and 97% of the atoms' spin on one Eu, it has 4 N at 2.38 to 2.55 Å, where La had 4 N at 2.38 to 2.57 Å.", "These energies put the crystal 10 meV per atom above its competing phases of other formulas, which is within the functional's error, so it is taken as level with them, which narrows the chemical potentials' range or fixes them.", "At a charge of −1 the defect can capture a hole from the valence-band top, which frees 2.07 eV. The atoms then move, by 1.5 amu^½ Å in mass-weighted distance, and give 0.37 eV to phonons, so the emission peaks at 1.70 eV. Of that relaxation, 0.19 eV is the correction for the cell's size, mostly for the ions' polarisation beyond it. The motion and its forces are only those within the cell. By the forces that set off that motion, the phonons' mean energy is 63 meV, and so the Huang–Rhys factor is 5.9. That makes the band 0.36 eV wide at half its height in the cold, and 0.39 eV at 300 K. The two states' parabolas cross 2.0 eV up, which is the classical barrier to capture without light. Any error in HSE06's gap passes into these energies. Stiff modes rule the phonons' mean energy, so the Huang–Rhys factor is a lower bound. This isn't the light of a transition within Eu's own d or f shells, which wasn't calculated. In our tests in GaN, this method's emission peaks were 0.15 to 0.9 eV too low.", "Where Eu has a partly filled d or f shell, its levels are less sure, since r²SCAN misplaces such a shell. Spin–orbit coupling is left out, though it is strong in the f shell of Eu. Much of the conduction-band bottom lies on La, whose 4f levels r²SCAN misplaces, so the defect's levels are less sure than usual.", "With the Fermi level at the valence-band top, the formation energy is 2.55 eV at a charge of +2. By these runs that charge is never stable, and in a larger cell the defect may not keep it.", "N₂ is taken as no richer than at 1000 K and 1 bar, and all else is at 0 K. With the Fermi level less than 0.99 eV below the conduction-band bottom its energy is below zero, so it would form until it had pushed the Fermi level back.", "Each charge's spin was set by Hund's rule. An electron that might trap itself beside it wasn't sought. Only the nearest neighbours are listed, so longer bonds may be left out. HSE06 often makes so wide a gap too narrow, by a few tenths of an eV or, in the widest, by over 2 eV, so levels may lie further from one edge or both than is given, and one just inside the true gap may be missed. The edges' error also passes into the formation energies of charged states, and of those with a shallow or localised carrier."]}, "run_times": {"this_property": ["Our DFT code, r²SCAN single point (16 atoms, 36 k-points): 10 s on 4 vCPUs (AMD EPYC).", "Our DFT code, HSE06 single point with band energies (16 atoms, 54 k-points, bands at 2 k-points): 1.7 min on 16 vCPUs (Intel Xeon).", "Our DFT code, r²SCAN single point with band energies (16 atoms, 72 k-points, bands at 4 k-points): 28 s on 4 vCPUs (Intel Xeon).", "Our DFT code, r²SCAN DFPT Γ-point phonons, permittivity and Born charges with their ground state (16 atoms, 36 k-points, further k-points of its own for the field's response): 41 s on 16 vCPUs (Intel Xeon).", "pydefect, finite-size charge corrections, 19 runs: 2 to 4 s each on 4 vCPUs (Intel Xeon), summing to 51 s.", "Its runs, timed or not, include those on the perfect crystal, and any on an element, but not those behind its hull of competing phases."]}}